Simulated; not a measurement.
{"formula": "Y4ZnPSe2", "space_group": "P2/m", "property": "electric field gradients and quadrupole couplings", "method": {"name": "r²SCAN", "program": "dft", "known_error": "In our tests on 74 crystals, 83 quadrupole couplings of various elements lay typically 10% from the measured ones, and within 25% four times in five, though small ones can be far off."}, "notes": ["The gradients are for atoms at rest. Vzz is the tensor's principal value of largest size. A coupling is the size of eQVzz/h, for the isotope's tabulated quadrupole moment Q (Stone, IAEA, INDC(NDS)-0833, 2021). A site's number counts its element's sites in the structure's order."], "caution": "Some of these results are doubtful; see the notes after them.", "values": {"sites": {"Y1": {"Vzz_1e21_V_per_m2": -0.53, "asymmetry": 0.78}, "Y2": {"Vzz_1e21_V_per_m2": 0.45, "asymmetry": 0.66}, "Zn": {"Vzz_1e21_V_per_m2": 4.17, "asymmetry": 0.65, "Vzz_axis": "along b", "isotope": "67Zn", "quadrupole_coupling_size_MHz": 12.3, "highest_NQR_line_MHz": 3.45}, "P": {"Vzz_1e21_V_per_m2": -0.56, "asymmetry": 0.92}, "Se1": {"Vzz_1e21_V_per_m2": 2.14, "asymmetry": 0.68}, "Se2": {"Vzz_1e21_V_per_m2": 1.64, "asymmetry": 0.57}}}, "structure": {"cell": {"a": 7.063, "b": 4.01, "c": 7.157, "beta": 108.75}, "sites": [["Y", "2m", 0.2593, 0, 0.766], ["Y", "2n", 0.2519, 0.5, 0.243], ["Zn", "1a", 0, 0, 0], ["P", "1e", 0.5, 0.5, 0], ["Se", "1f", 0, 0.5, 0.5], ["Se", "1g", 0.5, 0, 0.5]], "relaxed_in": "r²SCAN", "starting_structure": "a calculated one from the Alexandria database"}, "ground_state": {"method": "r²SCAN", "program": "dft", "energy_above_hull_meV_per_atom": 69, "magnetic_order": "none"}, "notes_on_the_results": {"notes": ["At Y1, Y2, P, Se1 and Se2, a coarser mesh of k-points may change the gradient by up to a quarter, or by 0.04 × 10²¹ V/m² where it is small.", "Where the asymmetry is near 1, Vzz's sign and axis say little."]}, "run_times": {"this_property": ["r²SCAN single point with electric field gradients, 2 runs (8 atoms): 20 s (960 k-points) and 38 s (1,920 k-points) on 16 vCPUs (AMD EPYC)."]}}